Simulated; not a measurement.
{"formula": "Ag7Au3Zn", "space_group": "P3m1", "property": "plasma frequency and Fermi velocity", "method": {"name": "r²SCAN", "program": "The DFT code and BoltzTraP2 26.3.1", "known_error": "In our tests on 28 metals, its plasma frequencies missed the measured ones by 13% in the median and were mostly too high, most of all in the magnets Fe and FeSn, at 1.7 and 2.6 times the measured."}, "notes": ["BoltzTraP2 interpolated the bands from 6569 irreducible k-points. The sums over the Fermi surface are at 300 K, without spin–orbit coupling. The plasma frequency is Drude's, unscreened. All electrons are taken to have one mean free path λ, which isn't calculated. Correlations that make electrons heavier are left out."], "structure": {"cell": {"a": 5.724, "c": 6.968}, "sites": [["Ag", "1a", 0, 0, 0], ["Ag", "3d", 0.4998, 0.5002, 0.0054], ["Ag", "3d", 0.8315, 0.1685, 0.3382], ["Au", "3d", 0.1676, 0.8324, 0.6667], ["Zn", "1b", "1/3", "2/3", 0.3522]], "relaxed_in": "r²SCAN", "starting_structure": "a calculated one from the Alexandria database"}, "values": {"plasma_frequency_eV": 5.45, "rms_fermi_velocity_1e5_m_per_s": 9.02, "resistivity_times_mean_free_path_1e-16_ohm_m2": 15.9, "lowest_plasma_frequency_eV": 5.38, "highest_plasma_frequency_eV": 5.6, "resistivity_times_mean_free_path_along_best_axis_1e-16_ohm_m2": 14.7, "resistivity_times_mean_free_path_along_worst_axis_1e-16_ohm_m2": 16.5}, "ground_state": {"method": "r²SCAN", "program": "dft", "energy_above_hull_meV_per_atom": 87, "magnetic_order": "none"}, "notes_on_the_results": {"notes": ["The plasma frequency is 5.38 eV in the ab plane and 5.60 along c, with a root mean square of 5.45. On their own k-mesh, these sums have 0.25 states per eV and atom at the Fermi level.", "The resistivity times λ is 16.5 × 10⁻¹⁶ Ω m² in the ab plane and 14.7 along c, with a harmonic mean of 15.9."]}, "run_times": {"this_property": ["r²SCAN single point with band energies (11 atoms, 288 k-points, bands at 55 k-points): 42 s on 4 vCPUs (Intel Xeon).", "r²SCAN single point with band energies, 21 runs (11 atoms, 288 k-points): from 24 s (bands at 131 k-points) to 2.6 min (bands at 735 k-points) on 16 vCPUs, summing to 26 min.", "BoltzTraP2, band interpolation and Boltzmann transport, 5 runs (11 atoms, 5 bands): from 7 s (55 irreducible k-points) to 26 s (2,206 irreducible k-points) on 4 vCPUs (AMD EPYC), summing to 67 s.", "BoltzTraP2, band interpolation and Boltzmann transport (11 atoms, 5 bands, 6,569 irreducible k-points): 3.4 min on 32 vCPUs (AMD EPYC).", "Together these used 9.0 vCPU-hours."]}}